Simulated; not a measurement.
{"material": "Ag(001) on IrSi(011) (MnP structure)", "family": "metal films on silicides and a germanide", "design": {"metal": "Ag(001)", "substrate": "IrSi(011)"}, "interface": "Ag(001) on IrSi(011) (MnP structure)", "metal_structure": "fcc", "model": "A clean film on a clean face, at 0 K. It is strained to a common cell with at least six of its atoms to a layer, and never to a smaller one or a multiple of that, even where the two lattices match, so it usually meets the face at many different sites. The work of adhesion is the work to part them, or twice the metal's surface energy if that is less. The contact angle follows from it by the Young–Dupré equation.", "method": "r²SCAN+rVV10 with PAW at 450 eV, in the DFT code. The learned potential PET-MAD searched for the face's reconstruction and the film's placing, and DFT relaxed the lowest that it found, with the ceramic's lower half held and the film's outer layers rigid. There is no dipole correction. Each material's crystal and surface energy, and an insulator's band edges, were calculated once beforehand, and aren't among this design's timed runs.", "check_against_measurements": {"summary": "No measurement of wetting was found for these crystals, so the values are unchecked. On insulating oxides and halides, the same method's changes were 0.73 J/m² off, against 0.84 for predicting none.", "properties": {}}, "work_of_adhesion_J_per_m2": 2.31, "work_to_part_J_per_m2": 2.31, "work_to_part_before_sides_relax_J_per_m2": 2.44, "work_to_part_by_PET_MAD_J_per_m2": 1.79, "given_back_as_sides_relax_J_per_m2": {"film": 0.06, "ceramic": 0.07}, "contact_angle_degrees": 39, "metal_surface_energy_J_per_m2": 1.29, "ceramic_surface_energy_mean_of_both_faces_J_per_m2": 2.0, "first_layer_above_highest_ceramic_atom_angstrom": 1.8, "first_layer_to_nearest_ceramic_atom": {"Ag–Si": {"least_angstrom": 2.47, "mean_angstrom": 2.66, "film_atoms": 14, "film_atoms_near_the_least": 11, "near_means_within_angstrom": 0.35}, "Ag–Ir": {"least_angstrom": 2.8, "mean_angstrom": 2.93, "film_atoms": 14, "film_atoms_near_the_least": 13, "near_means_within_angstrom": 0.35}}, "in_the_top_angstrom_of_a_cell_of_the_bare_face": "2 Si and 4 Ir", "area_angstrom2": 117.1, "film_principal_strains": [0.0322, -0.0241], "angle_as_laid_between_film_shortest_in_plane_bond_and_face_shortest_repeat_degrees": 32.5, "k_mesh": [3, 2, 1], "crystals": ["IrSi is indexed in Pnma, with a = 5.536 Å, b = 3.232 Å, c = 6.268 Å, as DFT relaxed it. It started from the Crystallography Open Database's entry 1527672, which PET-MAD relaxed first."], "structure_relaxed_by_PET_MAD": {"cell_angstrom": [[5.536, 7.052, 0.0], [-11.072, 7.052, 0.0], [0.0, 0.0, 26.242]], "elements": ["Si", "Si", "Si", "Si", "Si", "Si", "Ir", "Ir", "Ir", "Ir", "Ir", "Ir", "Ir", "Ir", "Ir", "Ir", "Ir", "Ir", "Si", "Si", "Si", "Si", "Si", "Si", "Si", "Si", "Si", "Si", "Si", "Si", "Ir", "Ir", "Ir", "Ir", "Ir", "Ir", "Ir", "Ir", "Ir", "Ir", "Ir", "Ir", "Si", "Si", "Si", "Si", "Si", "Si", "Si", "Si", "Si", "Si", "Si", "Si", "Ir", "Ir", "Ir", "Ir", "Ir", "Ir", "Ir", "Ir", "Ir", "Ir", "Ir", "Ir", "Si", "Si", "Si", "Si", "Si", "Si", "Ag", "Ag", "Ag", "Ag", "Ag", "Ag", "Ag", "Ag", "Ag", "Ag", "Ag", "Ag", "Ag", "Ag", "Ag", "Ag", "Ag", "Ag", "Ag", "Ag", "Ag", "Ag", "Ag", "Ag", "Ag", "Ag", "Ag", "Ag", "Ag", "Ag", "Ag", "Ag", "Ag", "Ag", "Ag", "Ag", "Ag", "Ag", "Ag", "Ag", "Ag", "Ag", "Ag", "Ag", "Ag", "Ag", "Ag", "Ag", "Ag", "Ag", "Ag", "Ag", "Ag", "Ag", "Ag", "Ag"], "positions_angstrom": [[-6.53, 5.687, 5.501], [-6.53, 12.739, 5.501], [-0.994, 5.687, 5.501], [-1.772, 9.214, 5.5], [-7.308, 9.214, 5.5], [-1.772, 2.162, 5.5], [-5.492, 7.713, 6.12], [0.044, 0.661, 6.12], [0.044, 7.713, 6.12], [-2.808, 11.24, 6.122], [2.728, 4.188, 6.122], [-2.808, 4.188, 6.122], [-5.612, 3.663, 6.328], [-5.612, 10.715, 6.328], [-0.076, 3.663, 6.328], [-2.688, 7.189, 6.325], [-8.224, 7.189, 6.325], [2.848, 7.189, 6.325], [-4.483, 12.761, 6.996], [1.053, 5.709, 6.996], [-4.483, 5.709, 6.996], [-3.817, 9.235, 6.997], [-9.353, 9.235, 6.997], [1.719, 9.235, 6.997], [-1.02, 7.21, 8.15], [-6.556, 7.21, 8.15], [4.516, 7.21, 8.15], [-1.746, 10.736, 8.152], [-7.282, 10.736, 8.152], [-1.746, 3.684, 8.152], [-5.526, 9.244, 8.902], [0.01, 2.192, 8.902], [0.01, 9.244, 8.902], [-8.314, 5.718, 8.902], [2.758, 5.718, 8.902], [-2.778, 5.718, 8.902], [-5.542, 5.227, 9.139], [-5.543, 12.266, 9.162], [-0.001, 5.22, 9.134], [-2.765, 8.778, 9.124], [-8.294, 8.781, 9.124], [2.774, 8.767, 9.127], [-4.504, 7.263, 9.918], [-10.022, 7.262, 9.891], [1.039, 7.25, 9.916], [-3.832, 10.759, 10.004], [1.732, 3.713, 9.99], [-3.815, 3.726, 9.946], [-7.264, 5.201, 11.032], [3.797, 5.176, 11.07], [-1.717, 5.204, 11.04], [-1.011, 8.764, 11.032], [-6.528, 8.79, 11.056], [-1.014, 1.691, 11.018], [-5.482, 10.793, 11.964], [0.052, 3.732, 11.846], [-5.48, 3.748, 11.844], [-2.797, 7.257, 11.732], [-8.334, 7.26, 11.712], [2.734, 7.249, 11.767], [-5.561, 6.715, 11.948], [-5.567, 13.746, 11.895], [-0.025, 6.724, 11.954], [-2.697, 10.257, 12.024], [-8.259, 10.232, 12.068], [-2.709, 3.167, 11.961], [-4.48, 8.722, 12.702], [0.98, 1.645, 12.636], [1.023, 8.753, 12.619], [-3.726, 12.349, 12.702], [1.751, 5.249, 12.683], [-3.732, 5.251, 12.633], [-9.415, 14.172, 14.565], [-11.067, 16.828, 14.63], [-1.468, 12.188, 14.238], [-3.853, 10.592, 14.654], [-5.421, 13.083, 14.628], [-6.96, 15.553, 14.193], [-8.552, 18.08, 14.68], [-10.16, 20.736, 14.647], [-3.052, 14.655, 14.526], [-4.678, 17.241, 14.638], [-6.269, 19.638, 14.45], [-13.273, 15.143, 14.37], [-0.781, 16.254, 14.443], [-7.774, 11.641, 14.603], [-9.81, 12.183, 16.64], [-11.401, 14.685, 16.574], [-12.962, 17.191, 16.637], [-4.245, 8.609, 16.632], [-5.832, 11.125, 16.67], [-7.417, 13.683, 16.598], [-8.99, 16.126, 16.631], [-10.606, 18.744, 16.651], [-3.415, 12.642, 16.62], [-5.058, 15.169, 16.596], [-6.613, 17.648, 16.646], [-8.172, 20.195, 16.608], [-1.102, 14.184, 16.582], [-2.672, 16.66, 16.631], [-9.392, 14.161, 18.704], [-10.974, 16.68, 18.704], [-1.483, 12.146, 18.704], [-3.856, 10.635, 18.704], [-5.438, 13.154, 18.704], [-7.019, 15.672, 18.704], [-8.601, 18.191, 18.704], [-10.183, 20.709, 18.704], [-3.065, 14.665, 18.704], [-4.647, 17.183, 18.704], [-6.229, 19.702, 18.704], [-13.346, 15.168, 18.704], [-0.693, 16.176, 18.704], [-7.81, 11.643, 18.704], [-9.787, 12.146, 20.742], [-11.369, 14.665, 20.742], [-12.951, 17.183, 20.742], [-4.251, 8.62, 20.742], [-5.833, 11.139, 20.742], [-7.415, 13.657, 20.742], [-8.997, 16.176, 20.742], [-10.578, 18.694, 20.742], [-3.461, 12.65, 20.742], [-5.042, 15.168, 20.742], [-6.624, 17.687, 20.742], [-8.206, 20.206, 20.742], [-1.088, 14.161, 20.742], [-2.67, 16.68, 20.742]]}, "structure_relaxed_by_DFT": {"cell_angstrom": [[5.536, 7.052, 0.0], [-11.072, 7.052, 0.0], [0.0, 0.0, 26.242]], "elements": ["Si", "Si", "Si", "Si", "Si", "Si", "Ir", "Ir", "Ir", "Ir", "Ir", "Ir", "Ir", "Ir", "Ir", "Ir", "Ir", "Ir", "Si", "Si", "Si", "Si", "Si", "Si", "Si", "Si", "Si", "Si", "Si", "Si", "Ir", "Ir", "Ir", "Ir", "Ir", "Ir", "Ir", "Ir", "Ir", "Ir", "Ir", "Ir", "Si", "Si", "Si", "Si", "Si", "Si", "Si", "Si", "Si", "Si", "Si", "Si", "Ir", "Ir", "Ir", "Ir", "Ir", "Ir", "Ir", "Ir", "Ir", "Ir", "Ir", "Ir", "Si", "Si", "Si", "Si", "Si", "Si", "Ag", "Ag", "Ag", "Ag", "Ag", "Ag", "Ag", "Ag", "Ag", "Ag", "Ag", "Ag", "Ag", "Ag", "Ag", "Ag", "Ag", "Ag", "Ag", "Ag", "Ag", "Ag", "Ag", "Ag", "Ag", "Ag", "Ag", "Ag", "Ag", "Ag", "Ag", "Ag", "Ag", "Ag", "Ag", "Ag", "Ag", "Ag", "Ag", "Ag", "Ag", "Ag", "Ag", "Ag", "Ag", "Ag", "Ag", "Ag", "Ag", "Ag", "Ag", "Ag", "Ag", "Ag", "Ag", "Ag"], "positions_angstrom": [[-6.53, 5.687, 5.501], [-6.53, 12.739, 5.501], [-0.994, 5.687, 5.501], [-1.772, 9.214, 5.5], [-7.308, 9.214, 5.5], [-1.772, 2.162, 5.5], [-5.492, 7.713, 6.12], [0.044, 0.661, 6.12], [0.044, 7.713, 6.12], [-2.808, 11.24, 6.122], [2.728, 4.188, 6.122], [-2.808, 4.188, 6.122], [-5.612, 3.663, 6.328], [-5.612, 10.715, 6.328], [-0.076, 3.663, 6.328], [-2.688, 7.189, 6.325], [-8.224, 7.189, 6.325], [2.848, 7.189, 6.325], [-4.483, 12.761, 6.996], [1.053, 5.709, 6.996], [-4.483, 5.709, 6.996], [-3.817, 9.235, 6.997], [-9.353, 9.235, 6.997], [1.719, 9.235, 6.997], [-1.02, 7.21, 8.15], [-6.556, 7.21, 8.15], [4.516, 7.21, 8.15], [-1.746, 10.736, 8.152], [-7.282, 10.736, 8.152], [-1.746, 3.684, 8.152], [-5.526, 9.244, 8.902], [0.01, 2.192, 8.902], [0.01, 9.244, 8.902], [-8.314, 5.718, 8.902], [2.758, 5.718, 8.902], [-2.778, 5.718, 8.902], [-5.552, 5.226, 9.143], [-5.557, 12.263, 9.167], [-0.013, 5.217, 9.143], [-2.756, 8.775, 9.125], [-8.289, 8.782, 9.12], [2.781, 8.769, 9.127], [-4.503, 7.274, 9.86], [-10.029, 7.269, 9.836], [1.045, 7.261, 9.858], [-3.839, 10.764, 9.949], [1.727, 3.718, 9.938], [-3.818, 3.725, 9.898], [-7.273, 5.14, 11.02], [3.796, 5.127, 11.061], [-1.73, 5.15, 11.034], [-1.014, 8.708, 11.022], [-6.517, 8.746, 11.042], [-1.015, 1.646, 11.01], [-5.486, 10.756, 11.944], [0.048, 3.691, 11.802], [-5.487, 3.702, 11.791], [-2.812, 7.214, 11.667], [-8.341, 7.219, 11.624], [2.722, 7.208, 11.698], [-5.568, 6.651, 11.857], [-5.568, 13.694, 11.823], [-0.026, 6.656, 11.86], [-2.715, 10.188, 11.94], [-8.265, 10.177, 11.99], [-2.722, 3.116, 11.903], [-4.5, 8.671, 12.648], [0.982, 1.601, 12.571], [1.005, 8.702, 12.556], [-3.73, 12.31, 12.642], [1.742, 5.202, 12.634], [-3.756, 5.205, 12.576], [-9.406, 14.145, 14.474], [-11.058, 16.816, 14.553], [-1.479, 12.174, 14.205], [-3.859, 10.589, 14.56], [-5.429, 13.114, 14.557], [-6.987, 15.58, 14.178], [-8.552, 18.088, 14.618], [-10.178, 20.756, 14.552], [-3.032, 14.622, 14.444], [-4.668, 17.231, 14.547], [-6.272, 19.648, 14.373], [-13.281, 15.143, 14.304], [-0.779, 16.238, 14.391], [-7.752, 11.621, 14.507], [-9.804, 12.18, 16.52], [-11.396, 14.679, 16.469], [-12.97, 17.19, 16.522], [-4.245, 8.611, 16.524], [-5.834, 11.127, 16.559], [-7.419, 13.675, 16.502], [-8.987, 16.119, 16.517], [-10.61, 18.753, 16.536], [-3.421, 12.637, 16.515], [-5.056, 15.173, 16.496], [-6.613, 17.651, 16.54], [-8.184, 20.204, 16.506], [-1.101, 14.181, 16.492], [-2.68, 16.658, 16.52], [-9.396, 14.165, 18.559], [-10.978, 16.684, 18.559], [-1.488, 12.15, 18.559], [-3.86, 10.639, 18.559], [-5.442, 13.158, 18.559], [-7.024, 15.676, 18.559], [-8.605, 18.195, 18.559], [-10.187, 20.714, 18.559], [-3.069, 14.669, 18.559], [-4.651, 17.188, 18.559], [-6.233, 19.706, 18.559], [-13.35, 15.173, 18.559], [-0.697, 16.18, 18.559], [-7.814, 11.647, 18.559], [-9.792, 12.15, 20.597], [-11.373, 14.669, 20.597], [-12.955, 17.188, 20.597], [-4.256, 8.624, 20.597], [-5.837, 11.143, 20.597], [-7.419, 13.662, 20.597], [-9.001, 16.18, 20.597], [-10.582, 18.699, 20.597], [-3.465, 12.654, 20.597], [-5.046, 15.173, 20.597], [-6.628, 17.691, 20.597], [-8.21, 20.21, 20.597], [-1.092, 14.165, 20.597], [-2.674, 16.684, 20.597]]}, "run_times": ["search of a film's placings with PET-MAD (128 atoms): 85 s on 16 vCPUs (AMD EPYC).", "r²SCAN+rVV10 relaxation of a slab, 5 runs (56 to 128 atoms): 78 to 303 s each on 16 vCPUs (AMD EPYC, Intel Xeon)."]}